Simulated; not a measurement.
{"formula": "Tm2Mn3Si5", "space_group": "P4/mnc", "property": "surface energy and work function", "of": {"face": "(1 0 0)", "terminations": ["Mn, with Mn at 0.22 Å and Tm at 0.65 Å beneath it as cut", "3 Si, with Tm at 0.65 Å beneath it as cut"]}, "method": {"name": "r²SCAN on a slab", "program": "our DFT code", "known_error": "In our r²SCAN tests on four faces of Fe and Ni, work functions were 0.25 to 1.0 eV too low, and Fe's mean surface energy matched measurement; other magnets' are untested."}, "notes": ["The slab was started in the crystal's magnetic order, and no other was tried at the face.", "The surface stress is rough: in our test on one face of a metal, it went from 0.8 to 1.9 N/m with the mesh and the thickness.", "The moments are sizes, for each element's outermost atoms, however deep those lie. Each is within a sphere whose radius is about 0.4 of its atom's shortest bond, so a change in that bond at the face changes the value by that alone.", "The cut breaks 17.5 Mn–Si (2.37 to 2.62 Å), 14.0 Tm–Si (2.75 to 3.15 Å), 7.0 Tm–Mn (3.09 to 3.14 Å) and 3.5 Si–Si (2.48 Å) bonds per nm², for the two new faces together.", "The slab's two sides differ, so its energy and stress are their means, and any pair of numbers is in the order of the terminations.", "The slab is bare and stoichiometric. A learned potential (PET-OMat) chose its cut and starting positions, from which r²SCAN relaxed it, with its middle held. A reconstruction may have been missed, and no other thickness was tried.", "The remaining notes are on the crystal's structure and ground state.", "Tm is calculated as trivalent, with its 4f electrons held in the core, so their moment and levels are left out. Its PAW file is pslibrary's, regenerated with an added f projector that was set by agreement with VASP.", "r²SCAN can give a metal moments that are too large, or that the real one lacks, and can choose the wrong order."], "caution": "The crystal's structure or ground state is in some doubt; see the notes after the results.", "structure": {"cell": {"a": 10.527, "c": 5.439}, "sites": [["Tm", "8h", 0.074, 0.24, 0], ["Mn", "4d", 0, 0.5, 0.25], ["Mn", "8h", 0.3613, 0.6181, 0], ["Si", "4e", 0, 0, 0.2252], ["Si", "8g", 0.1757, 0.6757, 0.25], ["Si", "8h", 0.1829, 0.4779, 0]], "relaxed_in": "r²SCAN", "starting_structure": "a calculated one from the Materials Project", "slab": {"atoms": 40, "thickness_A": 10.5, "surface_cell": {"a": 5.44, "b": 10.53, "gamma": 90.0}}}, "values": {"mean_surface_energy_J_per_m2": 1.74, "work_function_eV": [3.83, 4.12], "mean_tensile_surface_stress_averaged_over_directions_N_per_m": 0.4, "outer_atoms_move_out_from_slab_middle_A": [{"Mn": 0.18}, {"Si": {"least": 0.0, "greatest": 0.11}}], "moment_within_spheres_of_topmost_atoms_μB": [{"Mn": 3.6}, {"Mn": 2.42}], "their_moment_within_spheres_in_the_crystal_μB": [{"Mn": 2.29}, {"Mn": 2.33}]}, "ground_state": {"method": "r²SCAN", "program": "our DFT code", "energy_above_hull_meV_per_atom": 0, "magnetic_order_without_4f_moments": "ferrimagnetic", "kind_of_order_is_decided_in_this_method": false}, "notes_on_the_results": {"notes": ["Another cut of this face gives 1.74 J/m², as the mean of its two sides.", "The remaining notes are on the crystal's structure and ground state.", "Learned potentials relaxed some other structures of this formula and put them higher, and DFT didn't calculate them, so one may still be lower.", "The magnetic order is undecided, since the lowest states are too close to rank with confidence.", "In its magnetic order, a distortion shifts atoms by up to 0.06 Å, which is averaged out in the structure that is given."]}, "run_times": {"this_property": ["The learned potential PET-OMat, first guess at the structure, which DFT may not use (40 atoms): 13 s on 4 vCPUs (Intel Xeon).", "The learned potential PET-OMat, screening and relaxations of candidate slabs, 4 runs: from 61 s (at most 96 atoms, 1 face) to 3.4 min (at most 160 atoms, 8 faces) on 16 vCPUs (AMD EPYC), summing to 8.4 min.", "Our DFT code, r²SCAN relaxation in a fixed cell, 5 runs (spin-polarised, cell with vacuum): from 5.5 min (40 atoms, 28 k-points, 7 steps) to 16 min (120 atoms, 16 k-points, 5 steps) on 16 vCPUs (Intel Xeon), summing to 52 min.", "Our DFT code, r²SCAN single point, 8 runs (spin-polarised): from 3.5 min (40 atoms, 420 k-points) to 33 min (80 atoms, 40 k-points, cell with vacuum) on 16 vCPUs (Intel Xeon), summing to 98 min.", "Together these used 42 vCPU-hours.", "These runs were for 5 cuts of its faces together."]}}